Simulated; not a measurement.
{"formula": "BaPdIn2Si", "space_group": "I4mm", "property": "plasma frequency and Fermi velocity", "method": {"name": "r²SCAN", "program": "The DFT code and BoltzTraP2 26.3.1", "known_error": "In our tests on 28 metals, its plasma frequencies missed the measured ones by 13% in the median and were mostly too high, most of all in the magnets Fe and FeSn, at 1.7 and 2.6 times the measured."}, "notes": ["BoltzTraP2 interpolated the bands from 153 irreducible k-points. The sums over the Fermi surface are at 300 K, without spin–orbit coupling. The plasma frequency is Drude's, unscreened. All electrons are taken to have one mean free path λ, which isn't calculated. Correlations that make electrons heavier are left out."], "structure": {"cell": {"a": 4.62, "c": 11.453}, "sites": [["Ba", "2a", 0, 0, 0], ["Pd", "2a", 0, 0, 0.3788], ["In", "4b", 0, 0.5, 0.2473], ["Si", "2a", 0, 0, 0.5905]], "relaxed_in": "r²SCAN", "starting_structure": "a calculated one from the Open Quantum Materials Database"}, "values": {"plasma_frequency_eV": 4.94, "rms_fermi_velocity_1e5_m_per_s": 7.29, "resistivity_times_mean_free_path_1e-16_ohm_m2": 15.0, "lowest_plasma_frequency_eV": 4.62, "highest_plasma_frequency_eV": 5.1, "resistivity_times_mean_free_path_along_best_axis_1e-16_ohm_m2": 13.9, "resistivity_times_mean_free_path_along_worst_axis_1e-16_ohm_m2": 18.0}, "ground_state": {"method": "r²SCAN", "program": "dft", "energy_above_hull_meV_per_atom": 56, "magnetic_order": "none"}, "notes_on_the_results": {"notes": ["The plasma frequency is 5.10 eV in the ab plane and 4.62 along c, with a root mean square of 4.94. On their own k-mesh, these sums have 0.43 states per eV and atom at the Fermi level.", "The resistivity times λ is 13.9 × 10⁻¹⁶ Ω m² in the ab plane and 18.0 along c, with a harmonic mean of 15.0."]}, "run_times": {"this_property": ["r²SCAN single point with band energies, 3 runs (5 atoms, 400 k-points): from 12 s (bands at 65 k-points) to 78 s (bands at 320 k-points) on 4 vCPUs, summing to 1.8 min.", "BoltzTraP2, band interpolation and Boltzmann transport, 2 runs (5 atoms, 3 bands): 11 s (65 irreducible k-points) and 11 s (153 irreducible k-points) on 4 vCPUs (AMD EPYC).", "Together these used 8.5 vCPU-minutes."]}}